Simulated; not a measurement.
{"film": "amorphous In₂O₃", "defect": "an oxygen vacancy", "method": "Plane-wave PAW DFT in VASP 6.6.1, with the potentials In_d, Ga_d_GW, Zn, O and H, at 450 eV, in a periodic amorphous cell of about 72 metal atoms, made self-consistent at the one k-point (¼, ¼, ¼). Each run begins with a rough one in PBEsol, which in a charged cell gives a BRMIX warning, as it starts from neutral atoms. Every run is a single point at a structure that r²SCAN relaxed in our DFT code, in a cell that a learned potential had quenched. A defect's structure is a minimum from a search about one site. It needn't be the lowest there, nor its charge the stable one. The cell has one defect for about 100 O, and a uniform background cancels any charge. Its O are matched to the perfect film's by the least movement, which also names any vacant site, and a distance from the defect is from the nearest of that site and its H. The O K edge is the absorption of X-rays by one O's 1s electron, in the dipole approximation, as the mean of three polarisations. The cell is made self-consistent, without spin, with a whole 1s electron or half of one taken from that O and from the cell, in the meta-GGA r²SCAN or LAK. With that density held, the empty levels are found at four special k-points. A line's energy is its level, plus the cost in total energy of the whole hole in the same functional, plus one constant for each method, which puts crystalline ZnO's highest peak at 537.6 eV, the median of seven published spectra, which span 1.1 eV. Lines are Gaussians, 1 eV wide at half height, and there are no vibrations or excitations of a second electron. Everything is for 528 to 548 eV. The edge is where the cross-section first reaches 0.25 Mb, the mean energy is weighted by it, and a peak is a maximum that stands out by 3% of the highest. An initial-state shift is the depth of r²SCAN's 1s level with no hole, less the mean in the perfect cell. For that, the levels of the half of the atoms that lie furthest from the defect are aligned with the perfect cell's. The O is the hydroxyl's, or at a vacancy the one within 4 Å whose level the vacancy changes most, up or down. It's compared with the O at the same site of the perfect film. A film's spectrum would be the mean over all its O. The initial-state shifts aren't corrected for the charged defect's periodic images or background. In, Ga and Zn count as bonded to O within 2.65, 2.35 and 2.5 Å, and to H within 2.45, 2.2 and 2.25, and H to O within 1.3.", "film's_making": "The film is modelled by 7 cubic, periodic and stoichiometric cells of 180 atoms, with no surface and no hydrogen of their own. A learned potential cooled each from a melt, at 30 K/ps from 1,900 to 700 K, at no pressure. Most compositions were cooled more slowly, but those like this one then tend to crystallise. 5 more of this film's cells were dropped for beginning to crystallise. r²SCAN relaxed the cells to zero pressure, though a cube keeps a shear stress of about 1 GPa, and aged them: it put a vacancy (neutral, and +2) or a proton at each O, or a hydride beside each metal atom, relaxed, undid that and relaxed again, and kept any form that was over 0.04 eV lower with no O–O or metal–metal bond. A wider search can still find lower ones. A sputtered or ALD film isn't made so, and its structure may differ.", "known_errors": "At three sites in r²SCAN with a whole hole, a 3×3×3 mesh in place of the four k-points changed the cross-section by 1% on average, and moved the edge and peaks by at most 0.1 eV, though a faint peak can come or go. No larger cell was tried, and no second code has repeated a spectrum.", "lab_check": "Six measured peaks of crystalline β-Ga₂O₃, In₂O₃ and Mg(OH)₂ were compared with our nearest ones. On the scale that we had fixed beforehand, from the highest peaks of ZnO and MgO, r²SCAN's with a whole hole were 1.0 eV off on average, or 30% of the peaks' spacing, which misses our bar of 15%. That matched different peaks of MgO, so after seeing the spectra we set the scale here on ZnO alone. On it the miss is 0.5 eV (15%) with a whole hole in either functional, which is no fresh test. Half a hole does as well on the oxides, but gives no separate first peak in the hydroxide. The heights weren't checked, and we found no measured spectrum of a film like these or of a defect.", "series": "O K edges: oxygen vacancies in amorphous In₂O₃", "cell": {"name": "cell 7, site 129", "atoms_with_no_defect": "In72 O108", "side_Å": 13.59, "film's_density_g/cm³": 6.77}, "charge": "+2", "metals_about_the_vacant_site_in_the_perfect_film": "In4", "atoms_within_4_Å_of_the_defect_or_described_below,_by_their_numbers_in_this_cell,_xyz_in_Å": "the vacant site: 0.00 0.00 0.00; O 77: 1.48 -0.89 1.20; In 9: -0.39 -0.57 2.13; O 145: -2.04 -1.06 -1.09; In 2: 2.45 0.70 0.28; In 27: -2.39 1.02 -0.52; O 89: -2.30 0.04 1.44; In 11: -0.47 -2.52 -1.07; O 87: 1.37 2.44 0.40; O 104: -0.98 -2.50 1.01; O 148: -1.07 1.99 -1.78; O 129: 1.05 -1.60 -2.28; O 150: -1.59 2.89 0.83; O 102: -0.15 1.16 3.20; In 26: -0.24 3.54 -0.60; In 49: -3.05 -1.96 0.79; O 169: 3.57 0.20 -1.30; O 75: 1.60 1.57 -3.10; O 146: 1.39 -3.58 -0.43; In 24: -0.38 1.45 -3.60; In 4: 2.34 -2.84 1.34", "about_this_form": ["The film doesn't go back once this defect is undone, so its changes include a lasting rearrangement."], "O": "atom 77", "is": "the most changed O within 4 Å", "neighbours_(and_how_many_O_each_metal_has)": "In at 2.07 Å (4 O), In at 2.11 Å (5 O), In at 2.14 Å (5 O)", "from_the_defect_Å": 2.1, "in_the_perfect_film": "In at 2.07 Å (5 O), In at 2.14 Å (5 O), In at 2.16 Å (6 O)", "moved_from_there_Å": 0.63, "initial-state_shift_in_r²SCAN_eV": 0.56, "of_which_the_change_from_the_perfect_film_eV": 0.74, "absorption_in_the_perfect_film": {"cross-section_in_Mb_at_every_0.5_eV_from_528_eV": {"r²SCAN, whole hole": "0.00 0.00 0.00 0.01 0.02 0.07 0.17 0.33 0.61 0.93 1.13 1.09 0.89 0.73 0.76 0.72 0.58 0.54 0.56 0.53 0.49 0.48 0.45 0.41 0.37 0.34 0.33 0.35 0.39 0.42 0.45 0.44 0.38 0.34 0.35 0.34 0.35 0.39 0.40 0.40 0.42", "r²SCAN, half a hole": "0.00 0.00 0.01 0.02 0.06 0.12 0.21 0.35 0.54 0.77 1.03 1.21 1.14 1.00 0.99 0.88 0.75 0.74 0.75 0.71 0.66 0.61 0.56 0.50 0.44 0.40 0.39 0.42 0.44 0.50 0.54 0.48 0.42 0.41 0.40 0.38 0.41 0.42 0.42 0.44 0.45", "LAK, whole hole": "0.00 0.00 0.00 0.01 0.03 0.08 0.17 0.33 0.60 0.92 1.14 1.09 0.89 0.77 0.78 0.71 0.56 0.51 0.52 0.48 0.45 0.45 0.43 0.39 0.36 0.34 0.33 0.35 0.39 0.43 0.45 0.43 0.37 0.34 0.34 0.33 0.34 0.39 0.40 0.40 0.41"}, "peaks_in_eV_(and_Mb)": {"r²SCAN, whole hole": "533.1 (1.15), 535.1 (0.76), 543.2 (0.46)", "r²SCAN, half a hole": "533.6 (1.22), 543.0 (0.54)", "LAK, whole hole": "533.1 (1.15), 543.1 (0.45)"}, "edge_eV": {"r²SCAN, whole hole": 531.28, "r²SCAN, half a hole": 531.17, "LAK, whole hole": 531.27}, "mean_energy_eV": {"r²SCAN, whole hole": 538.11, "r²SCAN, half a hole": 538.16, "LAK, whole hole": 538.09}}, "absorption_with_the_defect": {"cross-section_in_Mb_at_every_0.5_eV_from_528_eV": {"r²SCAN, whole hole": "0.00 0.00 0.00 0.00 0.00 0.03 0.10 0.25 0.52 0.96 1.25 1.23 1.06 0.85 0.72 0.62 0.53 0.54 0.55 0.48 0.46 0.53 0.56 0.52 0.43 0.36 0.34 0.32 0.29 0.26 0.25 0.28 0.32 0.33 0.30 0.28 0.30 0.35 0.41 0.46 0.47", "r²SCAN, half a hole": "0.00 0.00 0.00 0.00 0.02 0.06 0.15 0.27 0.48 0.76 1.04 1.30 1.39 1.22 0.98 0.77 0.68 0.75 0.69 0.62 0.66 0.72 0.71 0.61 0.52 0.48 0.44 0.39 0.33 0.29 0.31 0.33 0.36 0.35 0.32 0.32 0.34 0.40 0.45 0.46 0.46", "LAK, whole hole": "0.00 0.00 0.00 0.00 0.01 0.04 0.11 0.27 0.57 1.03 1.29 1.22 1.03 0.83 0.69 0.59 0.53 0.53 0.52 0.45 0.43 0.50 0.55 0.50 0.41 0.35 0.32 0.31 0.29 0.26 0.25 0.28 0.31 0.32 0.29 0.26 0.28 0.34 0.41 0.46 0.47"}, "peaks_in_eV_(and_Mb)": {"r²SCAN, whole hole": "533.2 (1.27), 536.8 (0.56), 538.9 (0.56), 544.4 (0.33)", "r²SCAN, half a hole": "533.9 (1.39), 536.5 (0.75), 538.7 (0.73)", "LAK, whole hole": "533.1 (1.29), 539.0 (0.55), 544.4 (0.32)"}, "edge_eV": {"r²SCAN, whole hole": 531.5, "r²SCAN, half a hole": 531.44, "LAK, whole hole": 531.46}, "mean_energy_eV": {"r²SCAN, whole hole": 537.92, "r²SCAN, half a hole": 537.96, "LAK, whole hole": 537.83}}, "change_from_the_perfect_film_eV": {"edge": {"r²SCAN, whole hole": 0.22, "r²SCAN, half a hole": 0.27, "LAK, whole hole": 0.19}, "mean energy": {"r²SCAN, whole hole": -0.2, "r²SCAN, half a hole": -0.19, "LAK, whole hole": -0.26}}, "run_times": ["r²SCAN ground state, with core levels and field gradients, in VASP, 2 runs (179 to 180 atoms): 506 to 815 s each on 16 vCPUs (AMD EPYC, Intel Xeon).", "r²SCAN single point with a core hole, and its absorption at that density, in VASP, 2 runs (179 to 180 atoms): 2,306 to 2,912 s each on 16 vCPUs (AMD EPYC).", "r²SCAN single point with half a core hole, and its absorption at that density, in VASP, 2 runs (179 to 180 atoms): 1,763 to 2,624 s each on 16 vCPUs (AMD EPYC).", "LAK single point with a core hole, and its absorption at that density, in VASP, 2 runs (179 to 180 atoms): 2,577 to 3,013 s each on 16 vCPUs (AMD EPYC, Intel Xeon).", "LAK ground state, with core levels and field gradients, in VASP, 2 runs (179 to 180 atoms): 981 to 1,112 s each on 16 vCPUs (AMD EPYC)."]}